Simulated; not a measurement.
{"formula": "BaNbSbO6", "space_group": "P-31c", "property": "point defect", "of": {"defect": "F on O's site"}, "method": {"name": "r²SCAN supercell at one k-point, searched from several starting structures in PBEsol, corrected for its size, and set against HSE06's band edges", "program": "VASP 6.6.1, with our DFT code for the band edges and the permittivity, and pydefect 0.10.1 for the correction"}, "notes": ["Charges from +1 to −1 were calculated, in a supercell of 72 atoms whose images lie 10.7 Å apart. There, at one mean-value k-point, away from Γ, VASP relaxed eleven defect structures with PBEsol, and then, with r²SCAN, the best at each charge that the defect held. A relaxation stops, often at its first step in the second functional, once it is predicted to gain under 4 meV more in the first or 8 meV in the second, and that gain is counted. One that runs out of steps may have up to 50 meV left. The size correction (after Kumagai and Oba) uses a static permittivity of 12.2 to 15.5 by axis.", "Only the nearest neighbours are listed, so longer bonds may be left out. In such a compound of Nb, HSE06's gap may be too wide as well as too narrow, and the levels' depths err with it. The edges' error also passes into the formation energies of charged states, and of those with a shallow or localised carrier.", "The remaining notes are on the crystal's structure and ground state.", "In a wide-gap oxide of Ti, V, Nb, Ta, Mo or W, the gap in r²SCAN is typically 0 to 15% below the measured edge of absorption, by our tests."], "caution": "Some of these results are doubtful; see the notes after them.", "structure": {"cell": {"a": 5.368, "c": 11.401}, "sites": [["Ba", "2b", 0, 0, 0], ["Nb", "2c", "1/3", "2/3", 0.25], ["Sb", "2d", "2/3", "1/3", 0.25], ["O", "12i", 0.0012, 0.393, 0.6523]], "relaxed_in": "r²SCAN", "starting_structure": "a calculated one from the Alexandria database"}, "values": {"host_band_gap_eV": 4.21, "stable_charges": null, "transition_levels": [{"charges": "+1/0", "above_valence_band_eV": null, "below_conduction_band_eV": null}, {"charges": "0/-1", "above_valence_band_eV": null, "below_conduction_band_eV": null}], "formation_energy_with_fermi_level_at_valence_band_top_eV": {"+1": -2.4, "0": null, "-1": 4.74}, "formation_energy_with_fermi_level_in_mid_gap_eV": -0.3, "growth_for_these_energies": {"favours_the_defect": "most", "chemical_potentials_from_elements_at_0_K_eV": {"F": -3.19, "O": -1.7}, "in_equilibrium_with": ["the phases into which the crystal would decompose, in its place", "solid BaNb₂O₆ from the Materials Project", "solid BaSb₂O₆ from the Materials Project", "solid BaF₂ from the Materials Project", "solid NbSbO₄ from the Materials Project"]}, "unpaired_electrons": {"+1": 0, "0": 1, "-1": 0}}, "ground_state": {"method": "r²SCAN", "program": "our DFT code", "energy_above_hull_meV_per_atom": 47, "magnetic_order": "none"}, "notes_on_the_results": {"notes": ["Aligned by the mean electrostatic potential, HSE06's valence-band top lies 0.77 eV below r²SCAN's, and its conduction-band bottom 0.35 eV above r²SCAN's, whose gap is 3.08 eV with the supercell's settings. These values leave out spin–orbit coupling, which hardly changes the ground state's gap. Unless it is said below, a deep level stays put while those edges move, so its depth changes by that edge's shift.", "The charges' crossing (+1/−1) lies 3.57 eV above the valence-band top.", "At a charge of +1, it has 1 Sb at 2.10 Å, 1 Nb at 2.26 Å, 1 O at 2.49 Å and 1 Ba at 2.74 Å, where O had 1 Sb at 1.99 Å, 1 Nb at 2.00 Å, 1 O at 2.51 Å and 1 Ba at 2.73 Å. At a charge of −1, it has 1 Nb at 2.07 Å, 1 Sb at 2.58 Å and 1 Ba at 2.65 Å, where O had 1 Sb at 1.99 Å, 1 Nb at 2.00 Å and 1 Ba at 2.73 Å, and lies 0.7 Å off the site. At a charge of 0 the defect has the localised electron. 27% of its orbital is on one Nb, with 16% on one Sb and 27% in all on two more Nb, up to 5.4 Å away. The first Nb's 5 bonds to O, of 1.90 to 2.03 Å, change by between −0.03 and +0.05 Å, and its bond to F, of 2.26 Å, lengthens by 0.02 Å. Farther out, one O at 3.91 Å moves most, by 0.17 Å outwards.", "These energies put the crystal 47 meV per atom above its competing phases of other formulas, so it is taken as level with them, which narrows the chemical potentials' range or fixes them.", "The following capture's numbers are only for information, and aren't settled, since the energy of one of its two charges isn't. At a charge of 0 the defect can capture a hole from the valence-band top, which frees 3.38 eV. The atoms then move, by 2.5 amu^½ Å in mass-weighted distance, and give 0.79 eV to phonons, so the emission peaks at 2.59 eV. Of that relaxation, 0.38 eV is the correction for the cell's size, mostly for the ions' polarisation beyond it. The motion and its forces are only those within the cell. By the forces that set off that motion, the phonons' mean energy is 65 meV, and so the Huang–Rhys factor is 12. That makes the band 0.53 eV wide at half its height in the cold, and 0.58 eV at 300 K. The two states' parabolas cross 2.1 eV up, which is the classical barrier to capture without light. Any error in HSE06's gap passes into these energies.", "At a charge of 0 the electron is loosely trapped. In our tests such ones came out up to 1.1 eV deeper than in HSE06, so that charge's energy and levels aren't settled.", "These numbers aren't settled, and are only for information. The charges that came out stable are +1, 0 and −1. With the Fermi level at the valence-band top, the formation energy came out at 0.97 eV at a charge of 0. A localised carrier's energy is from an orbital of the distorted cell without it, and moves with its band edge from r²SCAN to HSE06. Counted from the valence-band top, the runs put the level (+1/0) at 3.38 eV and the level (0/−1) at 3.77 eV.", "F₂ and O₂ are taken as no richer than at 1000 K and 1 bar, and all else is at 0 K. With the Fermi level less than 2.40 eV above the valence-band top its energy is below zero, so it would form until it had pushed the Fermi level back."], "on_the_method": {"known_error": "Twenty donors' levels were 0.15 eV from measured ones on average, but the seven deeper than 0.1 eV were 0.4 off and the worst 1.4; formation energies were 0.5 eV off for Schottky and Frenkel pairs, nearly all in halides, and a like calculation of neutral oxygen vacancies was 0.8 eV off."}}, "run_times": {"this_property": ["Our DFT code, r²SCAN single point (18 atoms, 48 k-points): 11 s on 4 vCPUs (AMD EPYC).", "Our DFT code, HSE06 single point (18 atoms, 32 k-points): 29 s on 16 vCPUs (AMD EPYC).", "Our DFT code, r²SCAN single point with band energies (18 atoms, 75 k-points, bands at 4 k-points): 9 s on 4 vCPUs (AMD EPYC).", "Our DFT code, r²SCAN DFPT Γ-point phonons, permittivity and Born charges with their ground state (18 atoms, 48 k-points, further k-points of its own for the field's response): 33 s on 16 vCPUs (AMD EPYC).", "pydefect, finite-size charge corrections, 17 runs: 2 to 3 s each on 4 vCPUs, summing to 38 s.", "Its runs, timed or not, include those on the perfect crystal, and any on an element, but not those behind its hull of competing phases."]}}